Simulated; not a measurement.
{"formula": "YbNiB4", "space_group": "Pbam", "property": "plasma frequency and Fermi velocity", "method": {"name": "r²SCAN", "program": "The DFT code and BoltzTraP2 26.3.1", "known_error": "In our tests on 28 metals, its plasma frequencies missed the measured ones by 13% in the median and were mostly too high, most of all in the magnets Fe and FeSn, at 1.7 and 2.6 times the measured."}, "notes": ["BoltzTraP2 interpolated the bands from 230 irreducible k-points. The sums over the Fermi surface are at 300 K, without spin–orbit coupling. The plasma frequency is Drude's, unscreened. All electrons are taken to have one mean free path λ, which isn't calculated. Correlations that make electrons heavier are left out.", "These are the figures of the magnetic order that is given, and can change much with that order.", "The remaining notes are on the crystal's structure and ground state.", "A real form can lie above another if it is made at high pressure or temperature. DFT can also misrank two forms, as r²SCAN puts rutile above anatase, and hcp Co above bcc.", "r²SCAN binds trivalent Yb too weakly, by about 0.6 eV for each Yb atom beyond its usual error, and divalent YbCl₂ by 0.4, in our tests against measurement. It also puts Yb's filled 4f levels too high, which narrows the gap of a compound of divalent Yb or closes it."], "caution": "The crystal's structure or ground state is in some doubt; see the notes after the results.", "values": {"plasma_frequency_eV": 2.01, "rms_fermi_velocity_1e5_m_per_s": 2.12, "resistivity_times_mean_free_path_1e-16_ohm_m2": 28.9, "lowest_plasma_frequency_eV": 1.58, "highest_plasma_frequency_eV": 2.67, "resistivity_times_mean_free_path_along_best_axis_1e-16_ohm_m2": 17.2, "resistivity_times_mean_free_path_along_worst_axis_1e-16_ohm_m2": 44.5}, "structure": {"cell": {"a": 5.875, "b": 11.383, "c": 3.338}, "sites": [["Yb", "4g", 0.1279, 0.1502, 0], ["Ni", "4g", 0.1337, 0.4123, 0], ["B", "4h", 0.0225, 0.6914, 0.5], ["B", "4h", 0.113, 0.5472, 0.5], ["B", "4h", 0.1377, 0.9675, 0.5], ["B", "4h", 0.2161, 0.8155, 0.5]], "relaxed_in": "r²SCAN", "starting_structure": "a measured one from the Crystallography Open Database"}, "ground_state": {"method": "r²SCAN", "program": "dft", "energy_above_hull_meV_per_atom": 30, "magnetic_order": "antiferromagnetic"}, "notes_on_the_results": {"notes": ["The plasma frequency is 2.67 eV along c, 1.59 along a and 1.58 along b, with a root mean square of 2.01. On their own k-mesh, these sums have 0.32 states per eV and atom at the Fermi level.", "The resistivity times λ is 17.2 × 10⁻¹⁶ Ω m² along c, 42.9 along a and 44.5 along b, with a harmonic mean of 28.9.", "The remaining notes are on the crystal's structure and ground state.", "The crystal lies 30 meV per atom above another structure of this formula, one built by analogy with a form of ErNiB₄, in space group I4/mmm.", "Only some starts reach its moments, and DFT often gives such a metal moments that the real one lacks, so this one's may not be real.", "Spin–orbit coupling takes the ground state's density of states at the Fermi level from 0.34 to 0.54 per eV per atom. So large a change may come from a sharp peak, and is then unreliable.", "Spin–orbit coupling takes the ground state's largest spin moment from 0.38 to 0.17 μB."]}, "run_times": {"this_property": ["r²SCAN single point with band energies, 8 runs (48 atoms, 216 k-points, spin-polarised): from 59 s (bands at 42 k-points) to 2.7 min (bands at 160 k-points) on 16 vCPUs (AMD EPYC), summing to 16 min.", "BoltzTraP2, band interpolation and Boltzmann transport, 3 runs (48 atoms, 46 bands): from 4 s (42 irreducible k-points) to 6 s (230 irreducible k-points) on 4 vCPUs (AMD EPYC), summing to 14 s.", "Together these used 4.2 vCPU-hours."]}}